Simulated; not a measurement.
{"formula": "SrPdP", "space_group": "I4_1md", "property": "relaxed structure and formation energy", "method": {"name": "r²SCAN", "program": "dft", "known_error": "On compounds other than oxides and halides in our tests, it missed measured formation enthalpies by 0.06 eV per atom and volumes by 1.6% on average. Its competing phases and elements may have used any of our builds. Put on one zero, their energies agreed within 0.13 meV per atom in nine of ten, but about one magnetic run in fifty ended in another state."}, "notes": ["A learned potential took the relaxation's first steps, and DFT finished it. No distortion of lower symmetry was looked for, except any that an order of spins or orbitals brings, so the crystal may be unstable against one.", "The hull is built from a list of measured and predicted phases of these elements, in the same method. Most of those were relaxed by a learned potential and then loosely by DFT, which in a few left the potential's cell as it was.", "In our tests the cohesive energies of 22 transition metals missed by 0.4 eV per atom on average, and a compound carries its elements' errors in proportion.", "The states at the Fermi level are averaged over about 0.1 eV.", "The formation energy is relative to fcc Sr (ferromagnetic in r²SCAN, unlike the real metal; the moments lower that metal by about 8 meV per Sr atom), fcc Pd (ferromagnetic in r²SCAN, unlike the real metal; the moments lower that metal by about 10 meV per Pd atom) and black P (measured enthalpies usually start from red P or else from white P, which lies higher)."], "caution": "Some of these results are doubtful; see the notes after them.", "values": {"formation_energy_eV_per_atom": -1.104, "energy_above_hull_meV_per_atom": 13, "cohesive_energy_eV_per_atom": 4.2, "band_gap_eV": 0.0, "states_at_fermi_level_per_eV_per_atom": 0.4, "unenhanced_sommerfeld_coefficient_mJ_per_K2_per_mol_of_atoms": 0.95, "density_g_per_cm3": 5.75, "volume_Å3_per_atom": 21.67, "magnetic_order": "none", "dimensions_of_bonding": 3, "is_polar": true, "nearest_neighbours_Å": {"Pd–P": 2.41, "Sr–Pd": 3.2}, "neighbours": {"Sr": "6 Pd (2 at 3.20 and 4 at 3.24 Å) and 6 P (2 at 3.22 and 4 at 3.23 Å) [SrP₆ trigonal prism]", "Pd": "3 P (1 at 2.41 and 2 at 2.44 Å) and 6 Sr (2 at 3.20 and 4 at 3.24 Å) [PdP₃ trigonal plane]", "P": "3 Pd (1 at 2.41 and 2 at 2.44 Å) and 6 Sr (2 at 3.22 and 4 at 3.23 Å)"}, "lowest_mixture_of_other_formulas": [{"formula": "Sr5Pd6P6", "space_group": "Pmma", "share_of_atoms": 0.63, "formation_energy_eV_per_atom": -1.072, "structure_is_by_analogy": true}, {"formula": "Sr3P2", "space_group": "I-42d", "share_of_atoms": 0.185, "formation_energy_eV_per_atom": -1.259, "structure_is_from": "the Materials Project"}, {"formula": "SrPd3P", "space_group": "I4_1md", "share_of_atoms": 0.185, "formation_energy_eV_per_atom": -0.86, "structure_is_from": "OQMD"}], "energy_above_that_mixture_meV_per_atom": -37}, "structure": {"cell": {"a": 4.242, "c": 14.453}, "sites": [["Sr", "4a", 0, 0, 0], ["Pd", "4a", 0, 0, 0.4157], ["P", "4a", 0, 0, 0.5828]], "relaxed_in": "r²SCAN", "before_relaxation": {"source": "a calculated one from the Alexandria database", "space_group": "I4_1md", "cell": {"a": 4.261, "c": 14.542}, "sites": [["Sr", "4a", 0, 0, 0], ["Pd", "4a", 0, 0, 0.4159], ["P", "4a", 0, 0, 0.5826]]}}, "notes_on_the_results": {"notes": ["Through its 6 P, Sr shares faces with 2 Sr, edges with 6 Sr and 6 Pd, and corners with 12 Sr (Sr–P–Sr 135 to 137°) and 6 Pd. Through its 3 P, Pd shares edges with 6 Sr, and corners with 6 Sr and 6 Pd (Pd–P–Pd 119 to 121°).", "The crystal lies 13 meV per atom above another structure of this formula, one built by analogy with a form of SrPdAs, in space group P6_3/mmc. That structure has a formation energy of −1.117 eV per atom and 22.0 Å³ per atom, and is listed with 6 atoms in its primitive cell. On its own mesh of k-points, that structure's gap is zero in r²SCAN.", "No lower state came from starting with parallel or opposed spins."]}, "run_times": {"relaxation_and_ground_state": ["The learned potential PET-MAD, first guess at the structure, which DFT may not use (6 atoms): 12 s on 4 vCPUs (Intel Xeon).", "r²SCAN single point, 8 runs (6 atoms): from 8 s (243 k-points, light settings) to 24 s (243 k-points, spin-polarised, light settings) on 4 vCPUs (Intel Xeon), summing to 1.9 min.", "r²SCAN single point, 2 runs (spin-polarised, light settings): 15 s (24 atoms, 72 k-points) and 16 s (12 atoms, 144 k-points) on 16 vCPUs.", "r²SCAN relaxation (6 atoms, 288 k-points, 5 steps): 20 s on 4 vCPUs (Intel Xeon).", "r²SCAN single point with band energies (6 atoms, 400 k-points, bands at 172 k-points): 32 s on 4 vCPUs (Intel Xeon).", "Together these used 20 vCPU-minutes."]}}